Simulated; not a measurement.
{"material": "MgAu on 3C-SiC(110)", "family": "contacts to silicon carbide", "design": {"semiconductor": "3C-SiC", "face": "(110)", "contact": "MgAu"}, "name": "MgAu on 3C-SiC(110)", "semiconductor": "3C-SiC", "semiconductor_face": "(110)", "contact": "MgAu", "contact_structure": "relaxed from COD 1510230", "contact_space_group": "Pm-3m", "spin": "none, so any magnetic order is left out", "terminating_element": null, "segregated_element": null, "method": "Periodic cells of alternating semiconductor and contact, each with two interfaces and its own orientation of the contact, which takes the strain. The learned potential PET-MAD chose each cell's endings and arrangement. Our DFT code then relaxed all but the semiconductor's middle in r²SCAN (PAW, 480 eV). A barrier joins r²SCAN's Fermi level to the bulk's HSE06 band edges through the electrostatic potential in that middle, with spin–orbit coupling in the valence edge. It and the interface energy are means of the cell's two interfaces. The interface energy is against the bulk semiconductor and the strained contact, whose strain energy is the learned potential's, at the chemical potentials given, which are in the middle of any range that is left free, and against the pure element for any added atoms. That with no reservoir has each cell at the potentials that favour it least, of those that the two crystals allow. A relaxation has settled once its forces are under 0.12 eV/Å and the next step promises under 0.03 eV, or once they are under 0.35 eV/Å and two steps have gained under 0.03 eV.", "check_against_measurements": {"summary": "This method failed its comparison with measurements on such contacts. Against 8 published barriers of cleanly laid or reacted contacts on bare 6H-SiC, it was 0.39 eV off (root mean square), and 0.18 eV too high on average. Seven more, on oxygen-covered 3C-SiC, were 0.71 eV too low. Over all 15, the difference between two contacts was 0.51 eV off, which is worse than the 0.41 eV of predicting none, and had the right sign in only 12 of 23 pairs that differ by 0.2 eV or more. Most compounds, and interface energies, are unchecked. The calculated gaps are 0.11 to 0.14 eV under the measured ones in Hara's thesis (Kyoto University). So these values are this method's, and aren't known to be a real contact's.", "properties": {}}, "notes": ["every interface is clean and at 0 K; the search lets the outer 3 to 4 Å of each crystal mix, which for a reactive metal can take up most or all of the contact, as that may be only 11 Å thick", "the search is short and can miss the lowest arrangement, and the barriers have no image lowering or band bending", "the k-mesh is shifted to leave out the zone's centre, so states at a band's very edge aren't sampled; a negative barrier means that the Fermi level lies in the band, and its size is rough", "VASP supplied the band edges' small steps from the k-mesh to the true extrema, and the spin–orbit shift"], "electron_barrier_eV": 0.99, "hole_barrier_eV": 1.23, "hse06_band_gap_eV": 2.22, "interface_energy_J_per_m2": 2.0, "interface_energy_with_no_reservoir_J_per_m2": 2.16, "values_are": "means over the cells", "cells_without_a_result": 0, "barrier_standard_error_eV": 0.16, "barrier_standard_error_is": "from the 0.27 eV by which such a contact's cells usually scatter", "chemical_potentials_against_the_elements_eV": {"Si": -0.36, "C": -0.36, "Mg": -0.61, "Au": -0.61}, "cells": [{"contact_face": "(110)", "contact_strains_percent": [-5.9, -5.9], "area_angstrom2": 26.8, "formula": "C24Au12Mg12Si24", "electron_barrier_eV": 1.13, "hole_barrier_eV": 1.09, "interface_energy_J_per_m2": 1.66, "k_mesh": [6, 6, 1], "largest_force_eV_per_angstrom": 0.054, "relaxation_settled": true, "thickest_mixed_layer_angstrom": 0.0, "contact_atoms": 24, "contact_atoms_over_3.6_angstrom_from_the_semiconductors": 16, "structure_from_the_learned_potential": {"lattice_angstrom": [[3.079, 4.354, 0.0], [-3.079, 4.354, 0.0], [-1.543, -0.006, 33.915]], "species": ["Mg", "Mg", "Au", "Au", "Au", "Au", "Mg", "Mg", "Si", "Si", "C", "C", "C", "C", "Si", "Si", "Si", "C", "Si", "C", "Si", "C", "Si", "C", "Si", "C", "Si", "C", "Si", "C", "Si", "C", "Si", "C", "Si", "C", "Si", "C", "Si", "C", "Si", "C", "Si", "C", "Si", "C", "Si", "C", "Si", "Si", "C", "C", "C", "C", "Si", "Si", "Mg", "Mg", "Au", "Au", "Au", "Au", "Mg", "Mg", "Au", "Au", "Mg", "Mg", "Au", "Au", "Mg", "Mg"], "cartesian_positions_angstrom": [[-0.003, 1.737, -13.453], [-0.003, 6.091, -13.453], [1.536, 3.912, -12.938], [-1.542, 3.912, -12.938], [-1.54, 6.119, -11.012], [1.539, 6.119, -11.012], [-0.002, 8.389, -10.382], [-0.002, 4.036, -10.382], [1.538, 2.251, -8.434], [-1.54, 2.251, -8.434], [-0.001, 3.248, -8.401], [-0.001, 7.601, -8.402], [-1.539, 5.428, -6.946], [1.54, 5.428, -6.946], [0.001, 4.353, -6.941], [0.001, -0.001, -6.941], [-1.538, 6.534, -5.395], [0.0, 7.623, -5.38], [-1.539, 2.18, -5.395], [0.0, 3.268, -5.38], [-3.079, 4.354, -3.848], [-1.539, 5.442, -3.848], [0.0, 4.354, -3.848], [1.539, 5.442, -3.848], [-1.539, 6.531, -2.309], [0.0, 7.619, -2.309], [-1.539, 2.177, -2.309], [0.0, 3.265, -2.309], [-3.079, 4.354, -0.77], [-1.539, 5.442, -0.77], [0.0, 4.354, -0.77], [1.539, 5.442, -0.77], [-1.539, 6.531, 0.77], [0.0, 7.619, 0.77], [-1.539, 2.177, 0.77], [0.0, 3.265, 0.77], [-3.079, 4.354, 2.309], [-1.539, 5.442, 2.309], [0.0, 4.354, 2.309], [1.539, 5.442, 2.309], [-1.539, 6.531, 3.848], [0.0, 7.619, 3.848], [-1.539, 2.177, 3.848], [0.0, 3.265, 3.848], [-3.078, 4.356, 5.396], [-1.539, 5.445, 5.379], [0.0, 4.356, 5.396], [1.54, 5.445, 5.38], [1.54, 2.174, 6.942], [-1.539, 2.175, 6.942], [0.0, 7.603, 6.945], [0.001, 3.25, 6.945], [-1.539, 5.421, 8.402], [1.539, 5.421, 8.401], [0.0, 4.424, 8.435], [0.0, 0.071, 8.435], [1.538, 6.211, 10.381], [-1.54, 6.211, 10.381], [-0.0, 3.94, 11.008], [-0.0, 8.293, 11.008], [-0.001, 6.08, 12.936], [-0.001, 1.727, 12.936], [-1.539, 3.907, 13.453], [1.539, 3.907, 13.453], [-0.004, 3.915, 15.95], [-0.004, 8.269, 15.95], [1.534, 6.091, 15.491], [-1.544, 6.091, 15.491], [-0.002, 1.738, 17.962], [-0.002, 6.092, 17.962], [1.537, 3.915, 18.425], [-1.542, 3.915, 18.425]]}, "structure_relaxed_in_r2scan": {"lattice_angstrom": [[3.079, 4.354, 0.0], [-3.079, 4.354, 0.0], [-1.541, -0.008, 34.01]], "species": ["Mg", "Mg", "Au", "Au", "Au", "Au", "Mg", "Mg", "Si", "Si", "C", "C", "C", "C", "Si", "Si", "Si", "C", "Si", "C", "Si", "C", "Si", "C", "Si", "C", "Si", "C", "Si", "C", "Si", "C", "Si", "C", "Si", "C", "Si", "C", "Si", "C", "Si", "C", "Si", "C", "Si", "C", "Si", "C", "Si", "Si", "C", "C", "C", "C", "Si", "Si", "Mg", "Mg", "Au", "Au", "Au", "Au", "Mg", "Mg", "Au", "Au", "Mg", "Mg", "Au", "Au", "Mg", "Mg"], "cartesian_positions_angstrom": [[-0.002, 1.738, -13.488], [-0.002, 6.091, -13.488], [1.538, 3.909, -12.916], [-1.541, 3.909, -12.916], [-1.541, 6.124, -10.986], [1.538, 6.124, -10.986], [-0.002, 8.393, -10.344], [-0.002, 4.039, -10.344], [1.539, 2.254, -8.418], [-1.54, 2.254, -8.418], [-0.001, 3.235, -8.385], [-0.0, 7.588, -8.385], [-1.54, 5.424, -6.944], [1.539, 5.424, -6.944], [-0.0, 4.356, -6.927], [-0.0, 0.003, -6.927], [-1.54, 6.537, -5.392], [-0.0, 7.621, -5.38], [-1.539, 2.184, -5.391], [0.0, 3.267, -5.38], [-3.079, 4.354, -3.848], [-1.539, 5.442, -3.848], [0.0, 4.354, -3.848], [1.539, 5.442, -3.848], [-1.539, 6.531, -2.309], [0.0, 7.619, -2.309], [-1.539, 2.177, -2.309], [0.0, 3.265, -2.309], [-3.079, 4.354, -0.77], [-1.539, 5.442, -0.77], [0.0, 4.354, -0.77], [1.539, 5.442, -0.77], [-1.539, 6.531, 0.77], [0.0, 7.619, 0.77], [-1.539, 2.177, 0.77], [0.0, 3.265, 0.77], [-3.079, 4.354, 2.309], [-1.539, 5.442, 2.309], [0.0, 4.354, 2.309], [1.539, 5.442, 2.309], [-1.539, 6.531, 3.848], [0.0, 7.619, 3.848], [-1.539, 2.177, 3.848], [0.0, 3.265, 3.848], [-3.079, 4.359, 5.39], [-1.539, 5.442, 5.378], [0.0, 4.359, 5.39], [1.539, 5.443, 5.379], [1.539, 2.178, 6.925], [-1.539, 2.179, 6.925], [-0.0, 7.6, 6.942], [0.0, 3.246, 6.942], [-1.539, 5.41, 8.382], [1.539, 5.41, 8.382], [0.0, 4.43, 8.415], [0.0, 0.076, 8.415], [1.539, 6.215, 10.339], [-1.539, 6.214, 10.339], [0.0, 3.944, 10.978], [0.0, 8.298, 10.978], [-0.001, 6.081, 12.905], [-0.001, 1.727, 12.905], [-1.54, 3.908, 13.47], [1.539, 3.908, 13.47], [-0.004, 3.92, 15.986], [-0.004, 8.274, 15.986], [1.535, 6.094, 15.505], [-1.543, 6.094, 15.506], [-0.004, 1.742, 17.993], [-0.004, 6.096, 17.993], [1.536, 3.916, 18.476], [-1.542, 3.916, 18.476]]}}, {"contact_face": "(100)", "contact_strains_percent": [5.2, -0.8], "area_angstrom2": 67.0, "formula": "C60Au24Mg30Si61", "electron_barrier_eV": 0.75, "hole_barrier_eV": 1.47, "interface_energy_J_per_m2": 2.45, "k_mesh": [4, 4, 1], "largest_force_eV_per_angstrom": 0.067, "relaxation_settled": true, "thickest_mixed_layer_angstrom": 0.0, "contact_atoms": 54, "contact_atoms_over_3.6_angstrom_from_the_semiconductors": 38, "structure_from_the_learned_potential": {"lattice_angstrom": [[-6.157, 4.354, 0.0], [-3.079, -8.707, 0.0], [2.296, -0.662, 33.839]], "species": ["Mg", "Mg", "Mg", "Mg", "Mg", "Mg", "Au", "Au", "Au", "Au", "Au", "Mg", "Au", "Mg", "Mg", "Mg", "Mg", "Mg", "Si", "C", "Si", "Si", "C", "C", "C", "Si", "Si", "C", "Si", "Si", "Si", "C", "C", "C", "Si", "Si", "C", "C", "Si", "Si", "C", "Si", "C", "Si", "C", "Si", "C", "Si", "C", "Si", "C", "Si", "C", "Si", "C", "Si", "C", "Si", "C", "Si", "C", "Si", "C", "Si", "C", "Si", "C", "Si", "C", "Si", "C", "Si", "C", "Si", "C", "Si", "C", "Si", "C", "Si", "C", "Si", "C", "Si", "C", "Si", "C", "Si", "C", "Si", "C", "Si", "C", "Si", "C", "Si", "C", "Si", "C", "Si", "C", "Si", "C", "Si", "C", "Si", "C", "Si", "C", "Si", "C", "Si", "C", "Si", "C", "Si", "C", "Si", "C", "C", "C", "Si", "Si", "C", "C", "Si", "Si", "C", "Si", "Si", "Si", "C", "Si", "C", "C", "Si", "Si", "C", "C", "Mg", "Mg", "Mg", "Mg", "Mg", "Mg", "Au", "Au", "Au", "Au", "Au", "Au", "Mg", "Mg", "Mg", "Mg", "Mg", "Mg", "Au", "Au", "Au", "Au", "Au", "Au", "Mg", "Mg", "Mg", "Mg", "Mg", "Mg", "Au", "Au", "Au", "Au", "Au", "Au"], "cartesian_positions_angstrom": [[-5.14, 2.382, -14.009], [-6.434, -2.033, -13.851], [-3.557, -7.806, -13.829], [-1.987, -3.353, -13.705], [-3.466, -0.46, -13.625], [-5.017, -5.008, -13.58], [-2.524, -5.687, -12.446], [-7.378, -4.208, -12.368], [-0.953, -1.207, -12.213], [-5.883, 0.207, -12.188], [-4.192, -2.696, -11.995], [-4.269, 2.084, -11.214], [-4.712, -7.057, -11.196], [-6.583, -1.991, -10.808], [-3.033, -0.576, -10.526], [-5.489, -4.511, -10.283], [-2.613, -4.066, -10.255], [-8.866, -4.083, -10.09], [-6.099, 0.563, -9.703], [-6.13, -0.998, -8.513], [-4.623, -6.481, -8.507], [-4.608, -2.158, -8.496], [-3.04, -1.195, -8.491], [-6.203, -5.515, -8.498], [-3.106, -5.377, -8.492], [-7.739, -2.082, -8.444], [-1.435, -2.145, -8.384], [-6.139, 3.317, -8.404], [-4.69, 2.205, -8.36], [-3.058, -0.041, -6.988], [-6.179, -4.375, -6.986], [-4.62, -7.621, -6.973], [-4.652, -3.272, -6.964], [-7.684, -3.234, -6.938], [-3.093, -4.345, -6.95], [-3.072, -8.673, -6.925], [-4.604, 1.046, -6.896], [-1.526, -3.287, -6.888], [-6.149, -0.003, -6.881], [-4.616, -2.186, -5.399], [-6.162, -5.434, -5.402], [-4.61, 2.18, -5.377], [-6.154, -1.105, -5.376], [-1.533, -2.168, -5.374], [-3.088, -5.437, -5.397], [-4.628, -6.528, -5.408], [-3.076, -1.091, -5.4], [-7.7, -2.17, -5.384], [-6.149, 3.277, -5.382], [-3.079, 0.0, -3.848], [-4.618, -3.265, -3.848], [-6.157, -4.354, -3.848], [-4.618, 1.088, -3.848], [0.0, 0.0, -3.848], [-1.539, -3.265, -3.848], [-3.079, -4.354, -3.848], [-1.539, 1.088, -3.848], [-6.157, 0.0, -3.848], [-7.696, -3.265, -3.848], [-4.618, -6.531, -2.309], [-3.079, -1.088, -2.309], [-4.618, -2.177, -2.309], [-6.157, -5.442, -2.309], [-7.696, -2.177, -2.309], [-6.157, 3.265, -2.309], [-1.539, -2.177, -2.309], [-3.079, -5.442, -2.309], [-4.618, 2.177, -2.309], [-6.157, -1.088, -2.309], [-3.079, -4.354, -0.77], [-1.539, 1.088, -0.77], [-3.079, 0.0, -0.77], [-4.618, -3.265, -0.77], [-6.157, 0.0, -0.77], [-7.696, -3.265, -0.77], [0.0, 0.0, -0.77], [-1.539, -3.265, -0.77], [-6.157, -4.354, -0.77], [-4.618, 1.088, -0.77], [-1.539, -2.177, 0.77], [-3.079, -5.442, 0.77], [-4.618, -6.531, 0.77], [-3.079, -1.088, 0.77], [-4.618, 2.177, 0.77], [-6.157, -1.088, 0.77], [-7.696, -2.177, 0.77], [-6.157, 3.265, 0.77], [-4.618, -2.177, 0.77], [-6.157, -5.442, 0.77], [0.0, 0.0, 2.309], [-1.539, -3.265, 2.309], [-3.079, -4.354, 2.309], [-1.539, 1.088, 2.309], [-6.157, -4.354, 2.309], [-4.618, 1.088, 2.309], [-6.157, 0.0, 2.309], [-7.696, -3.265, 2.309], [-3.079, 0.0, 2.309], [-4.618, -3.265, 2.309], [-7.696, -2.177, 3.848], [-6.157, 3.265, 3.848], [-1.539, -2.177, 3.848], [-3.079, -5.442, 3.848], [-4.618, -2.177, 3.848], [-6.157, -5.442, 3.848], [-4.618, 2.177, 3.848], [-6.157, -1.088, 3.848], [-4.618, -6.531, 3.848], [-3.079, -1.088, 3.848], [-6.157, 0.004, 5.379], [-7.698, -3.27, 5.393], [0.001, 0.0, 5.392], [-1.538, -3.256, 5.38], [-3.082, 0.007, 5.405], [-4.613, -3.264, 5.388], [-6.159, -4.352, 5.386], [-4.621, 1.097, 5.412], [-3.074, -4.351, 5.383], [-1.541, 1.088, 5.38], [-6.16, -1.13, 6.898], [-3.076, -5.465, 6.907], [-1.539, -2.162, 6.934], [-4.626, -6.528, 6.929], [-6.166, -5.447, 6.927], [-6.153, 3.274, 6.946], [-4.602, -2.179, 6.954], [-7.699, -2.198, 6.957], [-3.077, -1.082, 6.966], [-4.625, 2.174, 7.004], [-6.178, 0.043, 8.33], [-3.072, -4.295, 8.389], [-1.527, -3.282, 8.409], [-6.114, -4.277, 8.4], [-4.635, -7.593, 8.429], [-4.588, -3.272, 8.434], [-3.096, -8.592, 8.435], [-3.072, 0.072, 8.497], [-4.657, 1.043, 8.521], [-7.68, -3.25, 8.532], [-0.725, -1.985, 9.972], [-7.957, -1.561, 10.127], [-5.02, -6.404, 10.183], [-4.234, -2.707, 10.474], [-7.448, -4.432, 10.638], [-5.056, 0.243, 10.745], [-2.624, -0.528, 11.165], [-3.372, -7.709, 12.126], [-1.88, -3.382, 12.117], [-6.384, -1.998, 12.216], [-5.068, -4.731, 12.297], [-5.286, 2.402, 12.333], [-2.828, 1.586, 13.432], [-2.677, -5.559, 13.608], [-4.111, -2.56, 13.666], [-1.322, -1.146, 13.69], [-7.354, -4.111, 13.778], [-5.84, 0.192, 13.782], [-6.555, -1.953, 15.327], [-4.952, -4.859, 15.265], [-3.598, -7.696, 15.279], [-5.139, 2.434, 15.314], [-3.514, -0.429, 15.291], [-1.954, -3.391, 15.325], [-7.326, -4.12, 16.876], [-2.8, 1.746, 16.817], [-1.274, -1.174, 16.876], [-5.782, 0.235, 16.912], [-4.268, -2.662, 16.864], [-2.701, -5.577, 16.876], [-6.619, -1.911, 18.426], [-4.916, -4.861, 18.446], [-3.529, -7.733, 18.458], [-5.226, 2.485, 18.406], [-3.486, -0.517, 18.495], [-1.895, -3.408, 18.483]]}, "structure_relaxed_in_r2scan": {"lattice_angstrom": [[-6.157, 4.354, 0.0], [-3.079, -8.707, 0.0], [2.251, -0.64, 33.771]], "species": ["Mg", "Mg", "Mg", "Mg", "Mg", "Mg", "Au", "Au", "Au", "Au", "Au", "Mg", "Au", "Mg", "Mg", "Mg", "Mg", "Mg", "Si", "C", "Si", "Si", "C", "C", "C", "Si", "Si", "C", "Si", "Si", "Si", "C", "C", "C", "Si", "Si", "C", "C", "Si", "Si", "C", "Si", "C", "Si", "C", "Si", "C", "Si", "C", "Si", "C", "Si", "C", "Si", "C", "Si", "C", "Si", "C", "Si", "C", "Si", "C", "Si", "C", "Si", "C", "Si", "C", "Si", "C", "Si", "C", "Si", "C", "Si", "C", "Si", "C", "Si", "C", "Si", "C", "Si", "C", "Si", "C", "Si", "C", "Si", "C", "Si", "C", "Si", "C", "Si", "C", "Si", "C", "Si", "C", "Si", "C", "Si", "C", "Si", "C", "Si", "C", "Si", "C", "Si", "C", "Si", "C", "Si", "C", "Si", "C", "C", "C", "Si", "Si", "C", "C", "Si", "Si", "C", "Si", "Si", "Si", "C", "Si", "C", "C", "Si", "Si", "C", "C", "Mg", "Mg", "Mg", "Mg", "Mg", "Mg", "Au", "Au", "Au", "Au", "Au", "Au", "Mg", "Mg", "Mg", "Mg", "Mg", "Mg", "Au", "Au", "Au", "Au", "Au", "Au", "Mg", "Mg", "Mg", "Mg", "Mg", "Mg", "Au", "Au", "Au", "Au", "Au", "Au"], "cartesian_positions_angstrom": [[-5.093, 2.334, -13.987], [-6.42, -2.053, -13.814], [-3.52, -7.786, -13.809], [-1.954, -3.36, -13.688], [-3.423, -0.442, -13.597], [-4.979, -5.023, -13.562], [-2.497, -5.693, -12.396], [-7.355, -4.232, -12.361], [-0.901, -1.212, -12.228], [-5.904, 0.201, -12.175], [-4.144, -2.716, -11.995], [-4.258, 2.058, -11.191], [-4.7, -7.066, -11.182], [-6.515, -2.01, -10.774], [-2.975, -0.607, -10.535], [-5.455, -4.543, -10.259], [-2.568, -4.078, -10.242], [-8.827, -4.07, -10.067], [-6.051, 0.562, -9.691], [-6.125, -0.998, -8.523], [-4.61, -6.479, -8.504], [-4.599, -2.148, -8.471], [-3.03, -1.193, -8.495], [-6.191, -5.519, -8.478], [-3.108, -5.364, -8.485], [-7.745, -2.087, -8.455], [-1.425, -2.14, -8.382], [-6.13, 3.315, -8.398], [-4.677, 2.212, -8.352], [-3.052, -0.038, -6.981], [-6.18, -4.371, -6.974], [-4.614, -7.623, -6.971], [-4.649, -3.272, -6.952], [-7.682, -3.231, -6.934], [-3.089, -4.34, -6.941], [-3.067, -8.673, -6.923], [-4.6, 1.045, -6.894], [-1.523, -3.282, -6.889], [-6.147, -0.003, -6.879], [-4.618, -2.181, -5.394], [-6.161, -5.434, -5.397], [-4.607, 2.176, -5.376], [-6.155, -1.102, -5.376], [-1.533, -2.17, -5.374], [-3.085, -5.436, -5.393], [-4.626, -6.525, -5.408], [-3.074, -1.093, -5.399], [-7.699, -2.171, -5.384], [-6.147, 3.273, -5.382], [-3.079, 0.0, -3.848], [-4.618, -3.265, -3.848], [-6.157, -4.354, -3.848], [-4.618, 1.088, -3.848], [0.0, 0.0, -3.848], [-1.539, -3.265, -3.848], [-3.079, -4.354, -3.848], [-1.539, 1.088, -3.848], [-6.157, 0.0, -3.848], [-7.696, -3.265, -3.848], [-4.618, -6.531, -2.309], [-3.079, -1.088, -2.309], [-4.618, -2.177, -2.309], [-6.157, -5.442, -2.309], [-7.696, -2.177, -2.309], [-6.157, 3.265, -2.309], [-1.539, -2.177, -2.309], [-3.079, -5.442, -2.309], [-4.618, 2.177, -2.309], [-6.157, -1.088, -2.309], [-3.079, -4.354, -0.77], [-1.539, 1.088, -0.77], [-3.079, 0.0, -0.77], [-4.618, -3.265, -0.77], [-6.157, 0.0, -0.77], [-7.696, -3.265, -0.77], [0.0, 0.0, -0.77], [-1.539, -3.265, -0.77], [-6.157, -4.354, -0.77], [-4.618, 1.088, -0.77], [-1.539, -2.177, 0.77], [-3.079, -5.442, 0.77], [-4.618, -6.531, 0.77], [-3.079, -1.088, 0.77], [-4.618, 2.177, 0.77], [-6.157, -1.088, 0.77], [-7.696, -2.177, 0.77], [-6.157, 3.265, 0.77], [-4.618, -2.177, 0.77], [-6.157, -5.442, 0.77], [0.0, 0.0, 2.309], [-1.539, -3.265, 2.309], [-3.079, -4.354, 2.309], [-1.539, 1.088, 2.309], [-6.157, -4.354, 2.309], [-4.618, 1.088, 2.309], [-6.157, 0.0, 2.309], [-7.696, -3.265, 2.309], [-3.079, 0.0, 2.309], [-4.618, -3.265, 2.309], [-7.696, -2.177, 3.848], [-6.157, 3.265, 3.848], [-1.539, -2.177, 3.848], [-3.079, -5.442, 3.848], [-4.618, -2.177, 3.848], [-6.157, -5.442, 3.848], [-4.618, 2.177, 3.848], [-6.157, -1.088, 3.848], [-4.618, -6.531, 3.848], [-3.079, -1.088, 3.848], [-6.158, 0.012, 5.358], [-7.697, -3.265, 5.398], [-0.0, 0.007, 5.389], [-1.541, -3.258, 5.379], [-3.074, 0.006, 5.405], [-4.612, -3.263, 5.384], [-6.161, -4.347, 5.386], [-4.619, 1.095, 5.415], [-3.078, -4.353, 5.378], [-1.543, 1.092, 5.38], [-6.153, -1.134, 6.883], [-3.08, -5.455, 6.897], [-1.531, -2.164, 6.925], [-4.628, -6.515, 6.919], [-6.172, -5.435, 6.936], [-6.154, 3.279, 6.943], [-4.593, -2.183, 6.942], [-7.71, -2.188, 6.959], [-3.067, -1.09, 6.973], [-4.625, 2.188, 6.99], [-6.161, 0.132, 8.177], [-3.094, -4.306, 8.399], [-1.514, -3.31, 8.416], [-6.119, -4.244, 8.408], [-4.642, -7.569, 8.418], [-4.593, -3.248, 8.43], [-3.107, -8.591, 8.457], [-3.05, 0.069, 8.502], [-4.648, 1.031, 8.541], [-7.695, -3.213, 8.542], [-0.716, -1.974, 9.952], [-8.184, -1.564, 10.189], [-5.116, -6.422, 10.173], [-4.198, -2.718, 10.472], [-7.47, -4.354, 10.625], [-5.008, 0.309, 10.743], [-2.604, -0.51, 11.144], [-3.399, -7.682, 12.132], [-1.811, -3.326, 12.127], [-6.384, -1.896, 12.129], [-5.041, -4.699, 12.244], [-5.298, 2.459, 12.33], [-2.825, 1.625, 13.442], [-2.654, -5.527, 13.583], [-4.135, -2.547, 13.648], [-1.348, -1.086, 13.698], [-7.317, -4.051, 13.728], [-5.798, 0.224, 13.763], [-6.543, -1.904, 15.268], [-4.958, -4.85, 15.207], [-3.498, -7.684, 15.254], [-5.196, 2.489, 15.284], [-3.53, -0.436, 15.289], [-1.893, -3.352, 15.25], [-7.299, -4.08, 16.827], [-2.801, 1.748, 16.748], [-1.27, -1.16, 16.873], [-5.798, 0.271, 16.892], [-4.261, -2.674, 16.816], [-2.664, -5.517, 16.839], [-6.579, -1.893, 18.405], [-4.954, -4.87, 18.401], [-3.543, -7.681, 18.383], [-5.146, 2.508, 18.375], [-3.508, -0.541, 18.472], [-1.942, -3.35, 18.498]]}}, {"contact_face": "(110)", "contact_strains_percent": [-5.9, -5.9], "area_angstrom2": 40.2, "formula": "C36Au18Mg18Si36", "electron_barrier_eV": 1.1, "hole_barrier_eV": 1.12, "interface_energy_J_per_m2": 1.89, "k_mesh": [6, 4, 1], "largest_force_eV_per_angstrom": 0.102, "relaxation_settled": true, "thickest_mixed_layer_angstrom": 0.0, "contact_atoms": 36, "contact_atoms_over_3.6_angstrom_from_the_semiconductors": 24, "structure_from_the_learned_potential": {"lattice_angstrom": [[3.079, 4.354, 0.0], [-6.157, 4.354, 0.0], [1.535, -0.018, 34.297]], "species": ["Au", "Mg", "Mg", "Mg", "Au", "Au", "Au", "Au", "Au", "Mg", "Mg", "Mg", "Si", "Si", "Si", "C", "C", "C", "C", "C", "C", "Si", "Si", "Si", "Si", "C", "Si", "C", "Si", "C", "Si", "C", "Si", "C", "Si", "C", "Si", "C", "Si", "C", "Si", "C", "Si", "C", "Si", "C", "Si", "C", "Si", "C", "Si", "C", "Si", "C", "Si", "C", "Si", "C", "Si", "C", "Si", "C", "Si", "C", "Si", "C", "Si", "C", "Si", "C", "Si", "C", "Si", "Si", "Si", "C", "C", "C", "C", "C", "C", "Si", "Si", "Si", "Mg", "Mg", "Mg", "Au", "Au", "Au", "Au", "Au", "Mg", "Mg", "Mg", "Au", "Au", "Au", "Au", "Mg", "Mg", "Mg", "Au", "Au", "Au", "Mg", "Mg", "Mg"], "cartesian_positions_angstrom": [[0.01, 6.09, -13.607], [-0.14, 1.234, -13.578], [-2.969, 6.582, -13.557], [-1.547, 3.921, -13.317], [1.096, 3.694, -12.854], [-4.203, 4.124, -12.86], [-1.557, 1.81, -11.071], [-1.481, 6.106, -11.086], [-4.651, 6.105, -10.979], [-3.089, 8.357, -10.438], [-0.004, 4.057, -10.31], [-3.054, 4.116, -10.299], [1.538, 2.249, -8.448], [-1.545, 6.606, -8.44], [-1.534, 2.252, -8.431], [-3.078, 7.61, -8.422], [-3.079, 3.235, -8.391], [-0.001, 3.246, -8.374], [-4.616, 5.429, -6.949], [-1.543, 5.429, -6.947], [1.54, 5.425, -6.946], [0.003, -0.003, -6.95], [-3.08, 4.351, -6.935], [-0.001, 4.354, -6.929], [-1.541, 6.534, -5.396], [-3.078, 3.267, -5.379], [-4.617, 6.533, -5.398], [-3.078, 7.623, -5.384], [-1.538, 2.179, -5.395], [-0.0, 3.268, -5.375], [-3.079, 4.354, -3.848], [-1.539, 5.442, -3.848], [-6.157, 4.354, -3.848], [-4.618, 5.442, -3.848], [0.0, 4.354, -3.848], [-1.539, 1.088, -3.848], [-1.539, 6.531, -2.309], [-3.079, 3.265, -2.309], [-4.618, 6.531, -2.309], [-3.079, 7.619, -2.309], [-1.539, 2.177, -2.309], [0.0, 3.265, -2.309], [-3.079, 4.354, -0.77], [-1.539, 5.442, -0.77], [-6.157, 4.354, -0.77], [-4.618, 5.442, -0.77], [0.0, 4.354, -0.77], [-1.539, 1.088, -0.77], [-1.539, 6.531, 0.77], [-3.079, 3.265, 0.77], [-4.618, 6.531, 0.77], [-3.079, 7.619, 0.77], [-1.539, 2.177, 0.77], [0.0, 3.265, 0.77], [-3.079, 4.354, 2.309], [-1.539, 5.442, 2.309], [-6.157, 4.354, 2.309], [-4.618, 5.442, 2.309], [0.0, 4.354, 2.309], [-1.539, 1.088, 2.309], [-1.539, 6.531, 3.848], [-3.079, 3.265, 3.848], [-4.618, 6.531, 3.848], [-3.079, 7.619, 3.848], [-1.539, 2.177, 3.848], [0.0, 3.265, 3.848], [-3.077, 4.355, 5.396], [-1.539, 5.444, 5.374], [-6.158, 4.357, 5.397], [-4.618, 5.443, 5.378], [0.0, 4.355, 5.399], [-1.539, 1.092, 5.383], [1.537, 2.172, 6.936], [-1.54, 6.53, 6.93], [-1.536, 2.172, 6.951], [-3.077, 3.247, 6.946], [-3.082, 7.604, 6.947], [0.002, 3.251, 6.948], [-1.54, 5.419, 8.374], [-4.618, 5.408, 8.392], [1.541, 5.428, 8.422], [-3.072, 4.425, 8.434], [-0.005, 0.071, 8.442], [-0.0, 4.422, 8.449], [-4.59, 6.3, 10.295], [-1.54, 6.234, 10.308], [-1.549, 1.826, 10.437], [-0.034, 3.927, 10.977], [-3.016, 8.284, 11.081], [-3.096, 3.99, 11.066], [0.414, 1.942, 12.856], [-0.445, 5.867, 12.85], [-3.088, 6.094, 13.323], [1.65, 4.403, 13.555], [-1.681, 3.408, 13.574], [-4.608, 3.91, 13.604], [-1.55, 1.721, 16.181], [-2.634, 4.484, 15.886], [-3.543, 7.673, 15.868], [-1.041, 6.617, 15.694], [-5.135, 5.538, 15.698], [-0.012, 3.9, 16.197], [-0.467, 5.491, 18.424], [-4.629, 3.897, 18.102], [0.441, 2.309, 18.414], [-3.093, 6.078, 18.1], [2.037, 4.44, 18.6], [-2.061, 3.358, 18.605]]}, "structure_relaxed_in_r2scan": {"lattice_angstrom": [[3.079, 4.354, 0.0], [-6.157, 4.354, 0.0], [1.539, -0.034, 34.442]], "species": ["Au", "Mg", "Mg", "Mg", "Au", "Au", "Au", "Au", "Au", "Mg", "Mg", "Mg", "Si", "Si", "Si", "C", "C", "C", "C", "C", "C", "Si", "Si", "Si", "Si", "C", "Si", "C", "Si", "C", "Si", "C", "Si", "C", "Si", "C", "Si", "C", "Si", "C", "Si", "C", "Si", "C", "Si", "C", "Si", "C", "Si", "C", "Si", "C", "Si", "C", "Si", "C", "Si", "C", "Si", "C", "Si", "C", "Si", "C", "Si", "C", "Si", "C", "Si", "C", "Si", "C", "Si", "Si", "Si", "C", "C", "C", "C", "C", "C", "Si", "Si", "Si", "Mg", "Mg", "Mg", "Au", "Au", "Au", "Au", "Au", "Mg", "Mg", "Mg", "Au", "Au", "Au", "Au", "Mg", "Mg", "Mg", "Au", "Au", "Au", "Mg", "Mg", "Mg"], "cartesian_positions_angstrom": [[-0.0, 6.095, -13.606], [-0.128, 1.245, -13.616], [-2.988, 6.572, -13.582], [-1.546, 3.92, -13.316], [1.119, 3.702, -12.833], [-4.232, 4.122, -12.825], [-1.555, 1.834, -11.053], [-1.464, 6.138, -11.061], [-4.666, 6.119, -10.943], [-3.093, 8.365, -10.403], [0.007, 4.082, -10.273], [-3.049, 4.162, -10.25], [1.54, 2.246, -8.441], [-1.542, 6.619, -8.415], [-1.535, 2.254, -8.416], [-3.077, 7.596, -8.412], [-3.076, 3.228, -8.381], [-0.0, 3.231, -8.367], [-4.616, 5.426, -6.951], [-1.54, 5.424, -6.95], [1.54, 5.419, -6.95], [0.004, -0.003, -6.936], [-3.081, 4.353, -6.921], [-0.001, 4.351, -6.918], [-1.541, 6.537, -5.391], [-3.078, 3.265, -5.379], [-4.618, 6.533, -5.394], [-3.079, 7.621, -5.384], [-1.538, 2.18, -5.391], [-0.001, 3.266, -5.375], [-3.079, 4.354, -3.848], [-1.539, 5.442, -3.848], [-6.157, 4.354, -3.848], [-4.618, 5.442, -3.848], [0.0, 4.354, -3.848], [-1.539, 1.088, -3.848], [-1.539, 6.531, -2.309], [-3.079, 3.265, -2.309], [-4.618, 6.531, -2.309], [-3.079, 7.619, -2.309], [-1.539, 2.177, -2.309], [0.0, 3.265, -2.309], [-3.079, 4.354, -0.77], [-1.539, 5.442, -0.77], [-6.157, 4.354, -0.77], [-4.618, 5.442, -0.77], [0.0, 4.354, -0.77], [-1.539, 1.088, -0.77], [-1.539, 6.531, 0.77], [-3.079, 3.265, 0.77], [-4.618, 6.531, 0.77], [-3.079, 7.619, 0.77], [-1.539, 2.177, 0.77], [0.0, 3.265, 0.77], [-3.079, 4.354, 2.309], [-1.539, 5.442, 2.309], [-6.157, 4.354, 2.309], [-4.618, 5.442, 2.309], [0.0, 4.354, 2.309], [-1.539, 1.088, 2.309], [-1.539, 6.531, 3.848], [-3.079, 3.265, 3.848], [-4.618, 6.531, 3.848], [-3.079, 7.619, 3.848], [-1.539, 2.177, 3.848], [0.0, 3.265, 3.848], [-3.077, 4.358, 5.389], [-1.539, 5.442, 5.374], [-6.159, 4.36, 5.389], [-4.617, 5.442, 5.377], [0.001, 4.357, 5.393], [-1.539, 1.09, 5.383], [1.538, 2.176, 6.918], [-1.54, 6.528, 6.915], [-1.535, 2.175, 6.933], [-3.077, 3.242, 6.945], [-3.079, 7.6, 6.946], [0.002, 3.248, 6.947], [-1.539, 5.408, 8.361], [-4.614, 5.404, 8.376], [1.541, 5.419, 8.407], [-3.073, 4.43, 8.412], [-0.002, 0.089, 8.41], [0.002, 4.423, 8.435], [-4.587, 6.34, 10.241], [-1.531, 6.259, 10.264], [-1.554, 1.834, 10.396], [-0.047, 3.937, 10.931], [-3.002, 8.314, 11.046], [-3.094, 4.011, 11.038], [0.389, 1.941, 12.812], [-0.421, 5.872, 12.814], [-3.088, 6.09, 13.294], [1.632, 4.394, 13.557], [-1.668, 3.417, 13.579], [-4.618, 3.909, 13.576], [-1.548, 1.731, 16.402], [-2.631, 4.539, 15.873], [-3.543, 7.629, 15.85], [-0.984, 6.618, 15.653], [-5.191, 5.55, 15.657], [-0.008, 3.906, 16.277], [-0.47, 5.451, 18.539], [-4.626, 3.905, 17.988], [0.444, 2.36, 18.53], [-3.09, 6.085, 18.116], [2.09, 4.441, 18.738], [-2.115, 3.369, 18.755]]}}], "notes_on_the_results": {"notes": ["the search could add or remove atoms at the chemical potentials given, as if from a reservoir, and the interface energy includes what that gained; had the two crystals been their only source, with pure elements left over, the same cells would give 2.16 J/m², or less if those elements reacted in turn"]}, "run_times": ["structure search with the learned potential PET-MAD, 3 runs (72 to 175 atoms): 241 to 501 s each on 16 vCPUs (Intel Xeon).", "r²SCAN relaxation in our DFT code, 3 runs (72 to 175 atoms): 68 to 275 s each on 16 vCPUs (Intel Xeon).", "r²SCAN single point in our DFT code (72 atoms): 156 s on 16 vCPUs (Intel Xeon).", "r²SCAN single point in our DFT code, 2 runs (108 to 175 atoms): 107 to 255 s each on 16 vCPUs (Intel Xeon)."]}